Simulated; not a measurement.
{"material": "amorphous Ta₆₆Y₂₁Al₁₃ oxide", "family": "amorphous high-κ oxides", "design": {"base": "Ta", "second": "Al", "second_percent": 13, "third": "Y", "third_percent": 21, "fourth": null, "fourth_percent": 0, "nitrogen": 0}, "nominal_atomic_percent": {"Al": 4.11, "O": 68.35, "Ta": 20.89, "Y": 6.65}, "method": "One cell of this glass, which learned potentials quenched from the melt and DFT then relaxed. One cell's values scatter about the glass's. Springs kept the hot anions from pairing. So fast a quench leaves more disorder than a real glass has, and the composition may really crystallise or unmix. VASP then calculated the cells in r²SCAN+rVV10 at one k-point, without spin. A cell counts as relaxed if no force is over 0.15 eV/Å. A learned potential proposes how the ions follow a strain or a field, and directions in which it slides are pinned. That can leave one cell's modulus a fifth too high. The moduli are Voigt's averages, an upper bound. Neighbours are counted within 1.32 times the cation's usual distance to its three nearest anions, and their means are over the cations. The mean bond length averages each kind of bond's median. The formation energy is from the elements' crystals and molecules, whose runs had their own cutoff and k-meshes, with no correction. The electrons' responses are plain r²SCAN's. The spectrum is of independent electrons on a finer mesh, with the empty bands raised by HSE06's shift. Tauc's line is fitted where α is 30,000 to 200,000 per cm, and no gap is given where it ends well below the cells' lowest transitions. The index is at 633 nm, from ε∞ in a finite field, with that spectrum's dispersion.", "check_against_measurements": {"summary": "Against measurements on dense films and bulk glasses of oxides and oxynitrides, this method's mean error, and its root-mean-square error in a change, were: density 1% low and 5% (45 cases); Young's modulus 18% low and 21% (29 cases); index 1% high and 3% (34 cases); dielectric constant κ 3% low and 37% (76 cases); Tauc gap 13% low and 23% (31 cases, and 1 with no value). Over amorphous materials of all sorts, they were 1% high and 2% for 50 bond lengths, and 1% high and 13% for 53 coordination numbers. No formation energy or thermal conductivity was compared.", "properties": {"density": {"bar": "met", "least_change_taken_as_resolved": "12%"}, "Young's modulus": {"bar": "missed, with an error in a change of 21% (23% among films), against a bar of 11% and 64% for predicting no change", "least_change_taken_as_resolved": "26%"}, "refractive index": {"bar": "missed, with an error in a change of 4.1% among films, against a bar of 3.5% and 19% for predicting no change", "least_change_taken_as_resolved": "7%"}, "dielectric constant κ": {"bar": "missed, with an error in a change of 37% (45% among films), against a bar of 15% and 90% for predicting no change", "least_change_taken_as_resolved": "57%"}, "Tauc gap": {"bar": "missed, with an error in a change of 23%, against a bar of 9% and 39% for predicting no change", "least_change_taken_as_resolved": "26%"}, "mean bond length": {"bar": "missed, with an error in a change of 2.7% among films, against a bar of 2% and 22% for predicting no change", "least_change_taken_as_resolved": "4%"}, "mean coordination number": {"bar": "missed, with an error in a change of 13% (15% among films), against a bar of 10% and 69% for predicting no change", "least_change_taken_as_resolved": "17%"}}}, "atoms_in_the_cell": {"Al": 4, "O": 69, "Ta": 21, "Y": 7}, "density_g_per_cm3": 6.799, "youngs_modulus_gpa": 82.942, "mean_coordination": 5.625, "mean_bond_length_angstrom": 2.037, "formation_energy_ev_per_atom": -3.219, "static_dielectric_constant": 17.039, "refractive_index": 2.024, "tauc_gap_ev": 4.827, "bulk_modulus_gpa": 69.86, "shear_modulus_gpa": 31.849, "electronic_dielectric_constant": 3.95, "hse06_gap_between_levels_at_gamma_ev": 4.951, "failures": [], "structure_from_the_learned_potential": {"cubic_cell_side_angstrom": 11.129, "positions_angstrom": {"Al": [[3.582, 7.461, 6.947], [7.601, 3.429, 5.158], [6.595, 1.159, 7.138], [6.259, 5.808, 5.18]], "O": [[9.126, 5.308, 6.771], [6.733, 7.207, 6.054], [10.286, 0.718, 4.743], [6.028, 0.368, 2.075], [0.504, 4.774, 0.83], [10.702, 10.758, 2.18], [3.144, 8.98, 2.863], [1.431, 10.032, 6.347], [7.723, 5.096, 4.285], [4.169, 10.839, 8.637], [4.356, 6.009, 7.466], [9.34, 0.292, 10.188], [4.337, 1.002, 4.368], [9.155, 4.907, 1.623], [0.913, 10.193, 9.019], [9.561, 8.868, 9.183], [1.098, 4.512, 9.021], [9.501, 3.312, 5.094], [10.908, 7.044, 5.751], [6.154, 4.25, 5.994], [9.861, 2.933, 7.885], [8.72, 8.728, 5.457], [7.307, 9.207, 7.586], [6.856, 0.329, 8.677], [7.833, 2.127, 6.427], [2.91, 7.58, 5.239], [3.622, 3.703, 1.048], [0.998, 7.553, 2.084], [10.589, 6.595, 8.492], [1.44, 2.241, 4.437], [7.826, 6.903, 9.433], [9.394, 7.13, 2.83], [1.939, 7.802, 7.561], [2.333, 1.315, 9.584], [4.828, 8.709, 7.163], [5.315, 1.383, 10.68], [0.5, 4.45, 6.497], [8.285, 2.453, 0.471], [9.518, 4.411, 10.082], [3.672, 6.35, 1.939], [6.491, 4.345, 8.635], [0.029, 5.295, 3.571], [3.844, 3.509, 9.192], [10.516, 2.486, 2.325], [7.501, 6.818, 0.771], [8.468, 9.455, 1.124], [1.382, 9.535, 0.441], [5.258, 9.141, 4.429], [7.165, 9.573, 10.092], [6.336, 4.762, 1.921], [1.865, 0.317, 2.593], [0.207, 2.362, 10.968], [5.161, 8.272, 1.383], [3.062, 1.13, 6.678], [6.835, 7.538, 3.28], [3.508, 3.679, 6.338], [2.443, 6.873, 10.551], [0.509, 9.108, 4.048], [5.106, 5.706, 10.718], [6.235, 11.027, 5.998], [10.223, 7.32, 0.188], [4.731, 8.423, 9.858], [7.509, 10.339, 4.016], [4.933, 6.077, 4.037], [9.221, 0.095, 7.194], [5.278, 2.14, 7.666], [6.937, 2.25, 3.995], [0.436, 1.305, 7.181], [3.973, 3.524, 3.747]], "Ta": [[9.806, 1.794, 6.425], [4.152, 7.135, 0.074], [4.475, 4.626, 2.352], [8.507, 8.093, 10.9], [5.566, 9.548, 8.665], [1.474, 9.538, 2.321], [4.717, 7.871, 3.158], [6.123, 0.604, 3.874], [8.61, 10.473, 8.778], [10.939, 6.195, 1.859], [7.762, 6.081, 2.571], [10.445, 5.102, 5.347], [0.244, 1.182, 3.291], [3.197, 2.338, 5.111], [6.882, 9.145, 5.582], [1.768, 0.193, 7.677], [10.547, 4.702, 8.421], [9.887, 3.356, 0.621], [1.229, 8.257, 5.675], [4.924, 4.25, 7.655], [4.252, 1.596, 9.252]], "Y": [[9.303, 9.342, 3.299], [0.81, 7.965, 9.602], [7.218, 5.025, 10.472], [2.037, 3.653, 10.676], [0.409, 0.21, 10.807], [8.736, 7.339, 7.427], [7.241, 0.42, 0.346]]}}, "structure_relaxed_by_dft": {"cubic_cell_side_angstrom": 11.123, "positions_angstrom": {"Al": [[3.602, 7.462, 6.943], [7.597, 3.417, 5.145], [6.601, 1.156, 7.141], [6.266, 5.8, 5.185]], "O": [[9.142, 5.293, 6.779], [6.748, 7.201, 6.053], [10.264, 0.692, 4.733], [6.01, 0.346, 2.074], [0.492, 4.763, 0.816], [10.708, 10.745, 2.167], [3.17, 8.991, 2.856], [1.445, 10.027, 6.352], [7.726, 5.096, 4.291], [4.17, 10.821, 8.614], [4.384, 6.018, 7.469], [9.317, 0.298, 10.209], [4.319, 1.005, 4.41], [9.151, 4.913, 1.63], [0.872, 10.197, 9.022], [9.558, 8.862, 9.208], [1.097, 4.504, 8.995], [9.486, 3.31, 5.079], [10.909, 7.036, 5.756], [6.158, 4.243, 5.992], [9.844, 2.926, 7.886], [8.733, 8.732, 5.468], [7.316, 9.2, 7.592], [6.846, 0.322, 8.679], [7.822, 2.134, 6.425], [2.93, 7.573, 5.238], [3.616, 3.708, 1.042], [1.012, 7.557, 2.079], [10.583, 6.596, 8.497], [1.41, 2.248, 4.453], [7.809, 6.898, 9.427], [9.399, 7.122, 2.847], [1.964, 7.799, 7.568], [2.318, 1.298, 9.57], [4.852, 8.707, 7.13], [5.298, 1.4, 10.657], [0.516, 4.42, 6.467], [8.26, 2.484, 0.45], [9.511, 4.425, 10.069], [3.669, 6.363, 1.951], [6.503, 4.308, 8.641], [0.053, 5.295, 3.564], [3.831, 3.507, 9.164], [10.496, 2.485, 2.311], [7.491, 6.809, 0.777], [8.473, 9.436, 1.129], [1.399, 9.518, 0.438], [5.264, 9.194, 4.406], [7.161, 9.559, 10.087], [6.335, 4.76, 1.934], [1.871, 0.337, 2.599], [0.197, 2.356, 10.94], [5.163, 8.268, 1.366], [3.041, 1.176, 6.727], [6.847, 7.557, 3.291], [3.506, 3.703, 6.338], [2.426, 6.837, 10.552], [0.544, 9.101, 4.05], [5.1, 5.693, 10.715], [6.249, 11.018, 6.005], [10.211, 7.294, 0.199], [4.712, 8.407, 9.837], [7.514, 10.334, 4.016], [4.951, 6.08, 4.039], [9.198, 0.109, 7.197], [5.274, 2.135, 7.639], [6.914, 2.227, 3.998], [0.416, 1.298, 7.159], [3.938, 3.537, 3.749]], "Ta": [[9.797, 1.796, 6.406], [4.139, 7.125, 0.072], [4.467, 4.632, 2.353], [8.495, 8.088, 10.89], [5.573, 9.535, 8.657], [1.497, 9.54, 2.327], [4.747, 7.873, 3.152], [6.097, 0.576, 3.881], [8.604, 10.47, 8.785], [10.938, 6.204, 1.85], [7.763, 6.076, 2.567], [10.453, 5.098, 5.328], [0.24, 1.185, 3.291], [3.174, 2.35, 5.126], [6.887, 9.138, 5.577], [1.749, 0.199, 7.695], [10.527, 4.697, 8.403], [9.89, 3.363, 0.613], [1.245, 8.249, 5.685], [4.932, 4.248, 7.65], [4.23, 1.588, 9.217]], "Y": [[9.309, 9.336, 3.302], [0.811, 7.959, 9.599], [7.218, 5.006, 10.466], [2.035, 3.661, 10.653], [0.384, 0.198, 10.836], [8.739, 7.335, 7.421], [7.205, 0.466, 0.331]]}}, "run_times": ["melt and quench on the learned potential PET-MAD-S 1.6 (with VASP's single points, to correct its pressure), 6 runs (101 to 102 atoms): 7,457 to 8,630 s each on 4 vCPUs (AMD EPYC).", "r²SCAN+rVV10 relaxation in VASP, 6 runs (101 to 102 atoms): 403 to 1,710 s each on 16 vCPUs (AMD EPYC, Intel Xeon).", "r²SCAN response to a field in VASP, 4 runs (101 atoms): 963 to 2,849 s each on 16 vCPUs (AMD EPYC, Intel Xeon).", "r²SCAN+rVV10 force constants in VASP, 4 runs (101 atoms): 420 to 1,000 s each on 16 vCPUs (AMD EPYC, Intel Xeon).", "r²SCAN+rVV10 elastic constants in VASP, 6 runs (101 to 102 atoms): 930 to 1,485 s each on 16 vCPUs (AMD EPYC).", "HSE06 levels in VASP, 4 runs (101 atoms): 252 to 333 s each on 16 vCPUs (AMD EPYC).", "r²SCAN optical spectrum in VASP, 4 runs (101 atoms): 557 to 1,455 s each on 16 vCPUs (AMD EPYC)."]}